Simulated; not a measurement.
{"formula": "MnGaBr2F", "space_group": "P4/mmm", "property": "band gap", "method": {"name": "HSE06, without phonons or spin–orbit coupling", "program": "dft", "known_error": "We have no test on such magnets, and in our tests on 44 magnetic insulators of 3d metals HSE06 missed the measured gap by 0.7 eV on average."}, "notes": ["Whether the gap is direct is judged in the zone of the magnetic cell, which is twice as large as the crystal's primitive cell and folds its bands.", "Excitations within a partly filled d shell can absorb light far below this gap.", "The remaining notes are on the crystal's structure and ground state.", "r²SCAN+U can choose the wrong magnetic order, or give one to a crystal that really has none."], "structure": {"cell": {"a": 5.437, "c": 3.992}, "sites": [["Mn", "1a", 0, 0, 0], ["Ga", "1d", 0.5, 0.5, 0.5], ["Br", "2f", 0, 0.5, 0], ["F", "1b", 0, 0, 0.5]], "relaxed_in": "r²SCAN+U (U = 1.7 eV on Mn)", "starting_structure": "a calculated one from the Alexandria database"}, "values": {"band_gap_eV": 2.58, "gap_type": "direct", "least_direct_gap_eV": 2.58, "sizes_of_the_largest_moments_within_atomic_spheres_μB": {"Mn": 4.06}}, "ground_state": {"method": "r²SCAN+U", "program": "dft", "energy_above_hull_meV_per_atom": 128, "band_gap_eV": 2.2, "magnetic_order": "antiferromagnetic"}, "run_times": {"this_property": ["HSE06 single point with band energies (10 atoms, 3×3×3 k-mesh, bands at 5 k-points, spin-polarised): 33 s on 16 vCPUs (Intel Xeon).", "PBEsol+U single point (10 atoms, 16 k-points, spin-polarised): 6 s on 4 vCPUs (AMD EPYC).", "HSE06 single point (10 atoms, 3×3×3 k-mesh, spin-polarised): 12 s on 16 vCPUs (Intel Xeon).", "Together these used 12 vCPU-minutes."]}}